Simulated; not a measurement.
{"formula": "Gd3Lu13O24", "space_group": "C2", "property": "dielectric response", "method": {"name": "r²SCAN finite displacements for the vibrations and the Born charges, by forces and Berry phases, and HSE06 perturbation theory for the electronic permittivity, at 0 K, in its magnetic order", "program": "dft", "known_error": "In our tests of this method on magnetic insulators in which HSE06 gave a value, most of them with a U, the electronic permittivity was typically 5% from the measured one (12 crystals, whose mean errors reached 10%), and the static one typically 7% (15, many measured at room temperature, whose mean errors reached 21%)."}, "notes": ["The indices and the reflectance, at normal incidence, hold well below the gap and above the vibrations, and the polarisability is by Clausius and Mossotti's relation. A single permittivity is a mean over directions, and the single index and the reflectance follow from the mean electronic permittivity. The principal indices are listed lowest first, and the birefringence is their spread.", "Tensors have x along a and y in the plane of a and b, and a Born tensor is that of the atom at its site's listed position, with a row for each direction of the field. An element's sites are numbered in the structure's order.", "The listed frequencies are harmonic, at Γ and transverse, with each degenerate set given once. Stability away from Γ wasn't calculated.", "The static permittivity is for a cell that keeps its shape, so it leaves out any part from a piezoelectric strain.", "The remaining notes are on the crystal's structure and ground state.", "The gap in r²SCAN is typically 20 to 30% too narrow, by our tests.", "r²SCAN can choose the wrong magnetic order, or give one to a crystal that really has none."], "caution": "Some of these results are doubtful; see the notes after them.", "values": {"static_permittivity": 12.8, "electronic_permittivity": 3.66, "ionic_permittivity": 9.11, "refractive_index": 1.91, "principal_refractive_indices": [1.912, 1.912, 1.914], "birefringence": 0.002, "reflectance_below_the_gap": 0.098, "electronic_polarisability_Å3_per_formula_unit": 63.8, "static_permittivity_tensor": [[12.8, 0, 0], [0, 12.8, 0], [0, 0, 12.8]], "electronic_permittivity_tensor": [[3.66, 0, 0], [0, 3.66, 0], [0, 0, 3.66]], "born_charges_e": [{"site": "Gd1", "mean": 3.78, "tensor": [[3.48, 0, -0.23], [0, 3.64, 0], [-0.17, 0, 4.21]]}, {"site": "Gd2", "mean": 3.78, "tensor": [[3.65, -0.32, 0.01], [-0.32, 4.05, 0.31], [0, 0.27, 3.62]]}, {"site": "Lu1", "mean": 3.56, "tensor": [[4.01, 0, -0.15], [0, 3.39, 0], [-0.21, 0, 3.28]]}, {"site": "Lu2", "mean": 3.56, "tensor": [[4.01, 0, -0.16], [0, 3.4, 0], [-0.23, 0, 3.28]]}, {"site": "Lu3", "mean": 3.56, "tensor": [[3.26, 0, -0.21], [0, 3.4, 0], [-0.15, 0, 4.01]]}, {"site": "Lu4", "mean": 3.74, "tensor": [[3.29, 0.65, 0.04], [0.64, 3.73, -0.01], [-0.03, -0.07, 4.21]]}, {"site": "Lu5", "mean": 3.75, "tensor": [[4.22, 0.05, -0.03], [-0.04, 3.74, -0.66], [0.02, -0.64, 3.3]]}, {"site": "Lu6", "mean": 3.56, "tensor": [[3.42, 0.24, -0.03], [0.27, 3.84, -0.29], [-0.04, -0.26, 3.42]]}, {"site": "Lu7", "mean": 3.57, "tensor": [[3.61, 0.3, 0.19], [0.24, 3.48, 0.25], [0.19, 0.29, 3.63]]}, {"site": "Lu8", "mean": 3.56, "tensor": [[3.65, 0.29, 0.24], [0.25, 3.4, 0.27], [0.26, 0.27, 3.64]]}, {"site": "O1", "mean": -2.43, "tensor": [[-2.22, -0.01, -0.01], [0.02, -2.68, 0.18], [-0.06, 0.33, -2.39]]}, {"site": "O2", "mean": -2.43, "tensor": [[-2.4, -0.31, -0.05], [-0.17, -2.69, -0.03], [0, 0.01, -2.21]]}, {"site": "O3", "mean": -2.4, "tensor": [[-2.32, 0.34, -0.06], [0.22, -2.65, 0], [-0.01, -0.05, -2.24]]}, {"site": "O4", "mean": -2.45, "tensor": [[-2.28, 0.04, -0.02], [0, -2.71, -0.29], [-0.06, -0.38, -2.36]]}, {"site": "O5", "mean": -2.45, "tensor": [[-2.32, 0.13, -0.17], [0.17, -2.28, 0.27], [-0.2, 0.15, -2.75]]}, {"site": "O6", "mean": -2.49, "tensor": [[-2.82, -0.13, -0.2], [-0.23, -2.33, -0.19], [-0.17, -0.15, -2.33]]}, {"site": "O7", "mean": -2.41, "tensor": [[-2.68, 0.13, -0.2], [0.25, -2.24, 0.16], [-0.13, 0.09, -2.31]]}, {"site": "O8", "mean": -2.41, "tensor": [[-2.3, -0.08, -0.14], [-0.15, -2.24, -0.25], [-0.21, -0.15, -2.71]]}, {"site": "O9", "mean": -2.43, "tensor": [[-2.26, -0.07, 0.14], [-0.13, -2.33, 0.17], [0.25, 0.16, -2.71]]}, {"site": "O10", "mean": -2.43, "tensor": [[-2.71, -0.16, 0.26], [-0.17, -2.33, 0.14], [0.14, 0.08, -2.26]]}, {"site": "O11", "mean": -2.42, "tensor": [[-2.24, 0.06, 0.15], [0.14, -2.34, -0.2], [0.27, -0.17, -2.69]]}, {"site": "O12", "mean": -2.43, "tensor": [[-2.67, 0.18, 0.27], [0.2, -2.35, -0.14], [0.15, -0.05, -2.27]]}], "infrared_active_frequencies_cm-1": [83, 86, 88, 89, 95, 95, 96, 96, 97, 100, 101, 101, 111, 113, 113, 117, 123, 123, 124, 129, 130, 130, 131, 133, 134, 142, 142, 144, 145, 146, 170, 171, 173, 174, 175, 176, 178, 179, 180, 180, 182, 184, 216, 217, 217, 279, 279, 286, 307, 307, 312, 316, 317, 320, 321, 325, 326, 327, 331, 332, 332, 336, 339, 350, 353, 355, 356, 357, 357, 361, 362, 362, 364, 366, 370, 380, 383, 385, 389, 393, 396, 400, 402, 407, 410, 419, 422, 422, 435, 442, 444, 445, 450, 467, 469, 473, 480, 482, 487, 497, 503, 503, 519, 530, 537, 537, 562, 564, 566, 578, 583, 587, 593, 598, 604, 604, 609], "permittivity_that_each_adds": [0.0, 0.0, 0.01, 0.0, 0.0, 0.0, 0.0, 0.0, 0.0, 0.0, 0.0, 0.0, 0.01, 0.0, 0.01, 0.0, 0.01, 0.01, 0.02, 0.03, 0.03, 0.04, 0.0, 0.0, 0.0, 0.0, 0.01, 0.0, 0.01, 0.0, 0.0, 0.01, 0.01, 0.01, 0.0, 0.0, 0.0, 0.0, 0.01, 0.02, 0.0, 0.0, 0.0, 0.0, 0.0, 1.39, 1.62, 1.54, 0.28, 0.37, 0.29, 0.1, 0.37, 0.0, 0.02, 0.12, 0.04, 0.14, 0.0, 0.14, 0.31, 0.0, 0.0, 0.13, 0.06, 0.04, 0.0, 0.27, 0.01, 0.02, 0.26, 0.15, 0.5, 0.42, 0.0, 0.0, 0.0, 0.0, 0.01, 0.0, 0.0, 0.01, 0.0, 0.0, 0.0, 0.02, 0.02, 0.01, 0.0, 0.0, 0.0, 0.0, 0.0, 0.02, 0.01, 0.02, 0.0, 0.0, 0.0, 0.0, 0.0, 0.0, 0.0, 0.0, 0.0, 0.0, 0.03, 0.04, 0.04, 0.0, 0.0, 0.0, 0.0, 0.0, 0.0, 0.0, 0.0], "other_optical_frequencies_cm-1": [], "highest_polar_longitudinal_frequency_cm-1": 621}, "structure": {"cell": {"a": 14.74, "b": 10.445, "c": 10.434, "beta": 134.88}, "sites": [["Gd", "2a", 0, 0, 0], ["Gd", "4c", 0.2174, 0.5307, 0.968], ["Lu", "2a", 0, 0.4956, 0], ["Lu", "2b", 0, 0.0642, 0.5], ["Lu", "2b", 0, 0.5657, 0.5], ["Lu", "4c", 0.003, 0.7795, 0.2525], ["Lu", "4c", 0.0039, 0.283, 0.2568], ["Lu", "4c", 0.2179, 0.0317, 0.4691], ["Lu", "4c", 0.2494, 0.28, 0.7814], ["Lu", "4c", 0.2488, 0.7824, 0.7141], ["O", "4c", 0.0965, 0.4103, 0.7015], ["O", "4c", 0.0963, 0.6514, 0.991], ["O", "4c", 0.0973, 0.9114, 0.4882], ["O", "4c", 0.1015, 0.1547, 0.2144], ["O", "4c", 0.1258, 0.1429, 0.7763], ["O", "4c", 0.1287, 0.9148, 0.9754], ["O", "4c", 0.13, 0.6391, 0.4775], ["O", "4c", 0.1305, 0.4244, 0.2828], ["O", "4c", 0.1367, 0.3726, 0.0188], ["O", "4c", 0.1375, 0.6877, 0.755], ["O", "4c", 0.1425, 0.182, 0.5237], ["O", "4c", 0.1466, 0.8782, 0.2696]], "relaxed_in": "r²SCAN", "starting_structure": "a guess, made by putting other elements into another crystal's structure, and relaxing or resizing it with learned potentials"}, "ground_state": {"method": "r²SCAN", "program": "dft", "energy_above_hull_meV_per_atom": 6, "magnetic_order": "ferrimagnetic", "kind_of_order_is_decided_in_this_method": false}, "notes_on_the_results": {"notes": ["Those differ slightly, which adds to the error of any difference between the runs, and can by itself fail a check.", "Perturbation theory here doesn't take r²SCAN with spin, so the electronic permittivity is HSE06's, on the same structure. The field's k-mesh was a little too coarse. So HSE06's response is corrected by half of the change that PBEsol shows from that mesh to a converged one, since HSE06's electronic permittivity changed by about that share in our tests. Uncorrected, the mean electronic permittivity is 3.60.", "Of the 9.11 that the ions add to the mean permittivity, 1.62 comes from the vibration at 279 cm⁻¹ (kinetic energy 91% O), 1.54 from that at 286 cm⁻¹ (90% O) and 1.39 from that at 279 cm⁻¹ (91% O). The polar vibrations' mean frequency, weighted by what each adds and taken over inverse squares, is 295 cm⁻¹. That leaves out those under 129 cm⁻¹, which together add only 0.09.", "The lowest optical vibration's kinetic energy is 89% Lu, and the highest one's 98% O.", "For comparison, the crystal was relaxed again and calculated wholly in PBEsol. Its volume there is 1.5% smaller. Its gap on the k-mesh is then 3.28 eV. That gives a mean electronic permittivity of 4.29 and a static one of 13.8, with the lowest vibration at 81 cm⁻¹. That relaxation, and any run in PBEsol with phonons or Berry phases, count in this record's times, but not in its values.", "The remaining notes are on the crystal's structure and ground state.", "The magnetic order is undecided, since the lowest states are too close to rank with confidence."]}, "run_times": {"this_property": ["r²SCAN finite-difference Γ-point phonons with their ground state (40 atoms, 24 k-points, spin-polarised): 69 min on 16 vCPUs (AMD EPYC).", "r²SCAN single point with Berry-phase polarisation, 121 runs (40 atoms, 3×3×3 k-mesh, spin-polarised): 39 s to 1.7 min each on 16 vCPUs (AMD EPYC), summing to 2.3 h.", "HSE06 single point (40 atoms, 4 k-points, spin-polarised): 87 s on 16 vCPUs (AMD EPYC).", "HSE06 DFPT permittivity and Born charges with their ground state (40 atoms, 4 k-points, spin-polarised): 38 min on 32 vCPUs (AMD EPYC).", "PBEsol single point, 3 runs (40 atoms, spin-polarised): from 26 s (24 k-points) to 73 s (4×4×4 k-mesh) on 16 vCPUs (AMD EPYC), summing to 2.7 min.", "PBEsol single point with band energies, 4 runs (40 atoms, spin-polarised): from 64 s (4×4×4 k-mesh, bands at 5 k-points) to 2.5 min (4×4×4 k-mesh, bands at 68 k-points) on 16 vCPUs (AMD EPYC), summing to 7.1 min.", "PBEsol DFPT permittivity and Born charges with their ground state (40 atoms, 4 k-points, spin-polarised): 5.9 min on 16 vCPUs (AMD EPYC).", "PBEsol DFPT permittivity and Born charges with their ground state (40 atoms, 24 k-points, further k-points of its own for the field's response, spin-polarised): 3.7 min on 16 vCPUs (AMD EPYC).", "PBEsol relaxation (40 atoms, 24 k-points, spin-polarised, 5 steps): 40 s on 16 vCPUs (AMD EPYC).", "PBEsol DFPT Γ-point phonons, permittivity and Born charges with their ground state (40 atoms, 24 k-points, further k-points of its own for the field's response, spin-polarised): 20 min on 16 vCPUs (AMD EPYC).", "Together these used 87 vCPU-hours."]}}